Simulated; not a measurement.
{"formula": "Li2TaNbO6", "space_group": "P4mm", "property": "infrared spectrum", "method": {"name": "r²SCAN, from the harmonic vibrations at Γ and the Born charges", "program": "dft", "known_error": "In our tests of r²SCAN on 200 measured infrared and Raman lines of 41 crystals, half of the frequencies were within 1.6% and nine in ten within 7%, soft ones worst, but no intensity was compared with a measurement."}, "notes": ["Only a few kinds of bond are examined in naming a mode's motion, so it may also stretch others.", "The lines are at their harmonic, transverse frequencies. Stability away from Γ wasn't calculated. Intensities are areas, averaged over directions and for a mole of the formula as it's written. A relative one has the largest as 100, and is null where symmetry forbids the line. Brackets give the direction of the field that is absorbed. Only the main shares of the kinetic energy are given.", "The values leave out spin–orbit coupling.", "The remaining notes are on the crystal's structure and ground state.", "The gap in r²SCAN is typically 20 to 30% too narrow, by our tests."], "caution": "Some of these results are doubtful; see the notes after them.", "structure": {"cell": {"a": 5.526, "c": 4.07}, "sites": [["Li", "2c", 0.5, 0, 0], ["Ta", "1a", 0, 0, 0.2643], ["Nb", "1b", 0.5, 0.5, 0.2705], ["O", "1a", 0, 0, 0.7101], ["O", "1b", 0.5, 0.5, 0.7084], ["O", "4d", 0.25, 0.25, 0.1854]], "relaxed_in": "r²SCAN", "starting_structure": "a calculated one from the Alexandria database"}, "values": {"infrared_active_lines": 14, "strongest_line_cm-1": 595, "its_intensity_km_per_mol": 5408, "total_intensity_km_per_mol": 15445, "highest_polar_longitudinal_frequency_cm-1": 938, "lines": [{"frequency_cm-1": 53, "symmetry": "A2", "relative_intensity": null, "raman_active": false, "kinetic_energy": "O 100%"}, {"frequency_cm-1": 147, "symmetry": "A1 (∥ c)", "relative_intensity": 0, "raman_active": true, "kinetic_energy": "Nb 48%, Ta 41%"}, {"frequency_cm-1": 187, "symmetry": "E (⊥ c)", "relative_intensity": 84, "raman_active": true, "kinetic_energy": "O 73%, Ta 25%"}, {"frequency_cm-1": 203, "symmetry": "E (⊥ c)", "relative_intensity": 11, "raman_active": true, "kinetic_energy": "Nb 39%, O 33%, Li 15%"}, {"frequency_cm-1": 218, "symmetry": "B1", "relative_intensity": null, "raman_active": true, "kinetic_energy": "Li 100%"}, {"frequency_cm-1": 221, "symmetry": "E (⊥ c)", "relative_intensity": 14, "raman_active": true, "kinetic_energy": "O 79%"}, {"frequency_cm-1": 236, "symmetry": "A1 (∥ c)", "relative_intensity": 5, "raman_active": true, "kinetic_energy": "Li 93%"}, {"frequency_cm-1": 241, "symmetry": "E (⊥ c)", "relative_intensity": 0, "raman_active": true, "kinetic_energy": "O 66%, Li 32%"}, {"frequency_cm-1": 277, "symmetry": "B2", "relative_intensity": null, "raman_active": true, "kinetic_energy": "O 100%"}, {"frequency_cm-1": 307, "symmetry": "E (⊥ c)", "relative_intensity": 0, "raman_active": true, "kinetic_energy": "O 95%"}, {"frequency_cm-1": 313, "symmetry": "E (⊥ c)", "relative_intensity": 3, "raman_active": true, "kinetic_energy": "Li 86%"}, {"frequency_cm-1": 352, "symmetry": "A1 (∥ c)", "relative_intensity": 22, "raman_active": true, "kinetic_energy": "O 78%"}, {"frequency_cm-1": 460, "symmetry": "E (⊥ c)", "relative_intensity": 0, "raman_active": true, "kinetic_energy": "Li 42%, Nb 25%, O 20%"}, {"frequency_cm-1": 471, "symmetry": "B1", "relative_intensity": null, "raman_active": true, "kinetic_energy": "O 100%"}, {"frequency_cm-1": 595, "symmetry": "E (⊥ c)", "relative_intensity": 100, "raman_active": true, "kinetic_energy": "O 98%", "motion": "stretches Ta–O and Nb–O"}, {"frequency_cm-1": 608, "symmetry": "B2", "relative_intensity": null, "raman_active": true, "kinetic_energy": "O 100%", "motion": "stretches Ta–O and Nb–O"}, {"frequency_cm-1": 715, "symmetry": "A1 (∥ c)", "relative_intensity": 12, "raman_active": true, "kinetic_energy": "O 95%", "motion": "stretches Ta–O"}, {"frequency_cm-1": 755, "symmetry": "A1 (∥ c)", "relative_intensity": 35, "raman_active": true, "kinetic_energy": "O 90%", "motion": "stretches Nb–O"}, {"frequency_cm-1": 915, "symmetry": "A1 (∥ c)", "relative_intensity": 0, "raman_active": true, "kinetic_energy": "O 100%", "motion": "stretches Ta–O and Nb–O"}]}, "ground_state": {"method": "r²SCAN", "program": "dft", "energy_above_hull_meV_per_atom": 91, "magnetic_order": "none"}, "notes_on_the_results": {"notes": ["By symmetry, the optical modes are 2B1 + 2B2, seen in Raman spectra alone; 6A1 + 8E, seen in both Raman and infrared spectra; and A2, seen in neither.", "The second strongest line, at 187 cm⁻¹, is 84% as strong as the strongest, so a small error could make them change places.", "The Born charges, as means over directions and each element's atoms, are 1.08 for Li, 7.14 for Ta, 6.95 for Nb and −2.71 for O. A line's dipole needn't follow from the mean Born charges, since their principal values run from −5.74 to −1.11 for O."]}, "run_times": {"this_property": ["r²SCAN DFPT Γ-point phonons, permittivity and Born charges with their ground state (10 atoms, 175 k-points, further k-points of its own for the field's response): 22 s on 16 vCPUs (AMD EPYC)."]}}